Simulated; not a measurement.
{"formula": "TlYSn2Cl8", "space_group": "P-1", "property": "Bader charges", "method": {"name": "r²SCAN+rVV10, with Bader's analysis of the density", "program": "our DFT code", "known_error": "In our tests on over 100 crystals, our DFT code's and VASP's mean charges of an element differed by 0.01 e in the median, and by about 0.3 e at most, in perchlorates, where our DFT code's match a calculation with all the electrons."}, "notes": ["Sites are numbered by element in the order of the structure's list, and are given only where an element's atoms differ by 0.05 e or more.", "A Bader charge is not an oxidation state: in a salt it's usually smaller, and in an alloy it also counts how the atoms share the space.", "Our own script averages the atoms' charges, and gives any maximum of the density on a bond between two like atoms of a non-metal or metalloid to those atoms.", "The values leave out spin–orbit coupling.", "The remaining notes are on the crystal's structure and ground state.", "The gap of a halide in r²SCAN+rVV10 is typically 25 to 35% too narrow, by our tests."], "caution": "The crystal's structure or ground state is in some doubt; see the notes after the results.", "structure": {"cell": {"a": 5.999, "b": 6.574, "c": 9.14, "alpha": 83.9, "beta": 87.56, "gamma": 90.7}, "sites": [["Tl", "1a", 0, 0, 0], ["Y", "1b", 0, 0, 0.5], ["Sn", "2i", 0.5323, 0.5126, 0.2444], ["Cl", "2i", 0.2259, 0.8386, 0.2915], ["Cl", "2i", 0.2549, 0.3383, 0.4616], ["Cl", "2i", 0.2643, 0.865, 0.7146], ["Cl", "2i", 0.2489, 0.397, 0.0724]], "relaxed_in": "r²SCAN+rVV10", "starting_structure": "a calculated one from the Alexandria database"}, "values": {"mean_charges_e": {"Tl": 0.78, "Y": 2.19, "Sn": 1.35, "Cl": -0.71}, "charges_of_unlike_sites_e": {"Cl1": -0.73, "Cl2": -0.71, "Cl3": -0.72, "Cl4": -0.67}, "mean_basin_volumes_Å3": {"Tl": 32.5, "Y": 14.2, "Sn": 25.4, "Cl": 31.8}}, "ground_state": {"method": "r²SCAN+rVV10", "program": "our DFT code", "energy_above_hull_meV_per_atom": 58, "magnetic_order": "none"}, "notes_on_the_results": {"notes": ["The remaining notes are on the crystal's structure and ground state.", "The crystal's relaxation moved far from the starting structure."]}, "run_times": {"this_property": ["Our DFT code, r²SCAN+rVV10 single point with Bader charges (12 atoms, 120 k-points): 17 s on 16 vCPUs (Intel Xeon)."]}}